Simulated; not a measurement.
{"formula": "RbC4N5", "space_group": "P2_1/c", "property": "point defect", "of": {"defect": "S on N's site", "site": ["N", "4e", 0.1169, 0.6346, 0.9139]}, "method": {"name": "HSE06 supercell at one k-point, with the atoms held where r²SCAN left them after a search in PBEsol, and corrected for its size", "program": "VASP 6.6.1, with our DFT code for the band gap and the permittivities, and pydefect 0.10.1 for the correction"}, "notes": ["Only the nearest neighbours are listed, so longer bonds may be left out.", "The remaining notes are on the crystal's structure and ground state.", "The gap in r²SCAN is typically 20 to 30% too narrow, by our tests."], "caution": "Some of these results are doubtful; see the notes after them.", "structure": {"cell": {"a": 9.424, "b": 10.64, "c": 7.069, "beta": 102.88}, "sites": [["Rb", "4e", 0.1806, 0.1486, 0.4316], ["C", "4e", 0.1922, 0.5445, 0.4852], ["C", "4e", 0.1938, 0.6764, 0.4755], ["C", "4e", 0.3075, 0.7396, 0.0478], ["C", "4e", 0.4516, 0.7367, 0.6467], ["N", "4e", 0.0765, 0.7458, 0.3923], ["N", "4e", 0.1169, 0.6346, 0.9139], ["N", "4e", 0.192, 0.064, 0.9955], ["N", "4e", 0.2548, 0.6224, 0.0066], ["N", "4e", 0.4297, 0.2182, 0.7711]], "relaxed_in": "r²SCAN", "starting_structure": "a measured one from the Crystallography Open Database"}, "values": {"host_band_gap_eV": 4.99, "stable_charges": [1, 0], "transition_levels": [{"charges": "+1/0", "above_valence_band_eV": 3.09, "below_conduction_band_eV": 1.91}]}, "ground_state": {"method": "r²SCAN", "program": "our DFT code", "energy_above_hull_meV_per_atom": 294, "magnetic_order": "none"}, "notes_on_the_results": {"notes": ["Charges from +1 to −1 were calculated, in a supercell of 80 atoms whose images lie 10.4 Å apart. There, at one mean-value k-point, away from Γ, VASP relaxed twelve defect structures with PBEsol, and then, with r²SCAN, the best at each charge that the defect held. A relaxation stops, often at its first step in the second functional, once it is predicted to gain under 4 meV more in the first or 8 meV in the second, and that gain is counted. One that runs out of steps may have up to 50 meV left. The size correction (after Kumagai and Oba) uses a static permittivity of 3.8 to 4.1 by axis. Of three sites it is on the one that is lowest at a charge of +1, by 0.58 and 1.46 eV in PBEsol. Its other charges were started only there, and on another site its levels may differ. Of the five sites that N has, only three were calculated.", "VASP then ran HSE06 on three of the defect's structures and on the perfect cell, with the atoms held. Those are the states that were stable in r²SCAN or might become so, and the hybrid hasn't tested any other charge. The valence-band top is the perfect cell's highest level, moved by r²SCAN's step from its k-point to the true top, and the gap of 5.0 eV is HSE06's by our DFT code.", "As the Fermi level rises through the gap, the defect's charge goes from +1 to 0. (+1/0) lies 3.09 eV above the valence-band top and 1.91 eV below the conduction-band bottom. No negative state was found to be stable in the gap (though the crossing (0/−1) lies only 0.46 eV inside the conduction band).", "Counting from the valence-band top, the study from r²SCAN's energies, in the same gap, has (+1/0) at 2.97 eV; (0/−1) at 4.92 eV. Not all of that study's levels are settled.", "At a charge of +1, it has 2 N at 1.61 Å, where N had 2 N at 1.33 Å, and lies 0.4 Å off the site. At a charge of 0, with one unpaired electron and 90% of the atoms' spin on two N and one S, it has 2 N at 1.67 Å, where N had 2 N at 1.33 Å, and lies 0.4 Å off the site.", "HSE06 often makes so wide a gap too narrow, by a few tenths of an eV or, in the widest, by over 2 eV, so levels may lie further from one edge or both than is given, and one just inside the true gap may be missed."], "on_the_method": {"known_error": "Twenty donors' levels were 0.13 eV from measured ones on average, but the eight deeper than 0.1 eV were 0.3 off and the worst 1.2."}}, "run_times": {"this_property": ["Our DFT code, r²SCAN single point (40 atoms, 20 k-points): 16 s on 4 vCPUs (Intel Xeon 6975P-C).", "Our DFT code, HSE06 single point with band energies (40 atoms, 12 k-points, bands at 1 k-point): 2.2 min on 32 vCPUs (AMD EPYC).", "Our DFT code, r²SCAN single point with band energies (40 atoms, 36 k-points, bands at 4 k-points): 7 s on 16 vCPUs (AMD EPYC).", "Our DFT code, r²SCAN DFPT Γ-point phonons, permittivity and Born charges with their ground state (40 atoms, 20 k-points, further k-points of its own for the field's response): 2.6 min on 16 vCPUs (AMD EPYC).", "pydefect, finite-size charge corrections, 13 runs: 2 to 3 s each on 4 vCPUs (AMD EPYC), summing to 35 s.", "Its runs, timed or not, include those on the perfect crystal, and the semilocal search for the defect's structures."]}}